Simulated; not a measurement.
{"molecule": "Ta(OMe)", "what": "The cross section and rate for the ionisation of methoxotantalum by electrons, with its polarisability, in the gas", "formula": "CH3OTa", "ligands": {"OMe": "methoxo"}, "about": "Each species is calculated as one molecule in vacuum, in its lowest form found. Molecules are chosen to fill series, and some have never been made.", "series": ["The ions of M(OMe), in the gas", "The ions of TaX, in the gas", "The ions of TaClₙ(OMe), in the gas", "The ions of Ta(OMe)ₙ, in the gas"], "method": {"structure": "The lowest form found of the neutral, a triplet, from starts that the learned potential OrbMol-v2 proposed. It was relaxed in ωB97X-D3(BJ), in PySCF.", "cross_section": "The binary-encounter-Bethe (BEB) model of Kim and Rudd (Phys. Rev. A 50, 3954), a formula with no fitted constant, on the binding and kinetic energies of Hartree–Fock orbitals from PySCF 2.15.1. Those are in def2-TZVP. The level with the largest share (86%) of the orbital that ωB97X-D3(BJ)'s ion lacks is moved to ωB97M-V's vertical ionisation energy, as is any that lies above that, and the others keep Hartree–Fock's energies, which are often too deep. The rates depend strongly on those levels, so they're rougher than the peak. It's the total over all the ions that a collision gives, but leaves out excitation followed by autoionisation. Orbitals of like energies are listed together. Atoms beyond Ne have that basis uncontracted, and SBKJC core potentials, after Huo and Kim (Chem. Phys. Lett. 319, 576). Ionisation from those cores is left out.", "on_G₀W₀'s_levels": "The same sum, on ωB97X-D3(BJ)'s orbitals in that basis, with their binding energies from PySCF's G₀W₀ (density-fitted, by analytic continuation), and with no level moved. Each estimates a band of the photoelectron spectrum, without spin–orbit coupling, though beyond about 20 eV a real band often breaks up into satellites. Levels that DFT puts deeper than 40 eV only keep DFT's energies, and are marked so. A level's make-up is Löwdin's, in the free atoms' orbitals. Each spin has levels of its own, which only roughly stand for the ion's multiplets.", "dipole_and_polarisability": "ωB97M-V without its VV10 term, in PySCF, with all electrons in x2c-TZVPPall and diffuse functions. The polarisability is the electronic part alone, from the dipole in small static fields."}, "checks_against_measurements": ["On 1 measured peak cross section of a transition metal's compound, BEB on Hartree–Fock's levels is off by 0.30 Å² (2.0%), but that is too few to judge. BEB on G₀W₀'s levels is off by 9.7%.", "The rates, and the cross sections away from the peak, aren't checked.", "On 23 measured first photoelectron bands of transition metals' compounds (mostly closed shells), G₀W₀ is off by a mean of 0.25 eV (2.6%) and at most 0.7 eV, which passes the limit of 5% that was set beforehand. Their deeper levels aren't checked.", "On 16 measured polarisabilities (of hydrides, halides, three metallocenes and OsO4), ωB97M-V is off by a mean of 0.31 Å³ (3.6%), which passes the limit of 6% that was set beforehand, as do its trends. It had no case like this one, so this counts as unchecked."], "doubts": ["Some of these results are doubtful; see the notes after them."], "vertical_ionisation_energy_eV": {"ωB97M-V": 6.72, "PBE0-D3(BJ)": 6.41, "r²SCAN-D4": 6.29, "B2GP-PLYP-D3(BJ)": 6.52, "CCSD(T)": 6.7}, "Hartree–Fock_orbitals_[binding_eV,kinetic_eV,electrons]": [[6.1, 10.1, 1, "moved to the ionisation energy"], [8.2, 19.5, 1], [8.5, 39.1, 2], [13.0, 48.6, 2], [13.3, 49.5, 2], [17.5, 35.6, 4], [17.8, 53.2, 2], [25.4, 45.0, 2], [36.3, 72.4, 2], [46.3, 47.6, 2], [49.0, 46.3, 1], [50.4, 45.8, 3], [86.5, 36.2, 1], [88.6, 35.5, 1], [307.3, 436.0, 2], [559.8, 794.3, 2]], "BEB_cross_section_Å²": {"8 eV": 0.416, "10 eV": 1.53, "12 eV": 2.59, "15 eV": 3.99, "20 eV": 5.93, "30 eV": 8.4, "50 eV": 9.99, "70 eV": 10.2, "100 eV": 9.67, "200 eV": 7.55, "500 eV": 4.42, "1000 eV": 2.68}, "its_peak": {"eV": 64, "Å²": 10.2}, "BEB_rate_coefficient_for_Maxwellian_electrons_m³_per_s": {"kT = 2 eV": {"value": 1.6e-15, "with_the_methods'_highest_and_lowest_ionisation_energies": [1.6e-15, 1.9e-15]}, "kT = 3 eV": {"value": 7.1e-15, "with_the_methods'_highest_and_lowest_ionisation_energies": [7.1e-15, 8.3e-15]}, "kT = 5 eV": {"value": 2.8e-14, "with_the_methods'_highest_and_lowest_ionisation_energies": [2.8e-14, 3.1e-14]}, "kT = 10 eV": {"value": 9.9e-14, "with_the_methods'_highest_and_lowest_ionisation_energies": [9.9e-14, 1e-13]}}, "on_G₀W₀'s_levels": {"G₀W₀_levels_[binding_eV,kinetic_eV,electrons,make-up]": [[6.4, 11.9, 1, "88% Ta 6s"], [6.6, 38.4, 2, "98% Ta 5d"], [7.6, 16.7, 1, "80% Ta 6s"], [12.1, 51.6, 4, "60% O 2p"], [16.3, 34.6, 4, "46% C 2p, 27% O 2p"], [16.6, 54.3, 2, "52% O 2p, 22% C 2p"], [22.9, 47.3, 2, "36% C 2s, 30% H 1s"], [31.2, 72.7, 2, "64% O 2s"], [43.0, 47.2, 2, "100% Ta 5p", "DFT's"], [45.1, 46.2, 4, "98% Ta 5p", "DFT's"], [78.8, 36.5, 2, "99% Ta 5s", "DFT's"], [281.4, 435.6, 2, "99% C 1s", "DFT's"], [523.8, 793.8, 2, "100% O 1s", "DFT's"]], "BEB_cross_section_Å²": {"8 eV": 1.06, "10 eV": 2.64, "12 eV": 3.91, "15 eV": 5.65, "20 eV": 7.95, "30 eV": 10.6, "50 eV": 12.2, "70 eV": 12.2, "100 eV": 11.5, "200 eV": 8.8, "500 eV": 5.08, "1000 eV": 3.07}, "its_peak": {"eV": 59, "Å²": 12.3}, "BEB_rate_coefficient_for_Maxwellian_electrons_m³_per_s": {"kT = 2 eV": 2.7e-15, "kT = 3 eV": 1.1e-14, "kT = 5 eV": 4e-14, "kT = 10 eV": 1.3e-13}, "agreement": "Its first level, at 6.38 eV, is 4% below ωB97M-V's vertical ionisation energy without its spin–orbit shift. Its peak is 21% above that on Hartree–Fock's levels, and its rate at kT = 3 eV is 58% above theirs."}, "in_ωB97M-V": {"dipole_moment_D": 1.93, "mean_polarisability_Å³": 14.7}, "atoms_in_ωB97X-D3(BJ)_Å": "Ta 0.000 0.000 0.000; C 1.984 -1.343 2.151; O 1.116 -0.762 1.209; H 1.399 -1.755 2.975; H 2.555 -2.141 1.671; H 2.667 -0.581 2.530", "notes_on_the_results": {"doubts": ["In the reference determinant of CCSD(T), Ta(OMe) is a mixture of spins (⟨S²⟩ is 2.18, against 2.00 for a pure triplet), which makes CCSD(T) and B2GP-PLYP-D3(BJ) less sure."]}, "run_times": ["ωB97X-D3(BJ) relaxations of a neutral species, with its vibrations, and its single points in four functionals and with spin–orbit coupling, and its ions at that structure, its Hartree–Fock orbitals and its dipole in small fields, in PySCF (6 atoms): 1,087 s on 4 vCPUs (AMD EPYC).", "ωB97X-D3(BJ) single points of a neutral and its cation, with the neutral's Hartree–Fock orbitals and G0W0 levels, in PySCF (6 atoms): 27 s on 4 vCPUs (Intel Xeon)."]}